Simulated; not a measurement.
{"material": "amorphous Ti₀.₆Hf₀.₄O₂ on monolayer WSe₂", "family": "amorphous insulators on monolayer channels", "design": {"channel": "WSe2", "host": "Ti", "guest": "Hf", "share": 0.4, "nitrogen": 0}, "what": "one periodic stack of amorphous Ti₀.₆Hf₀.₄O₂ and monolayer WSe₂, with two interfaces", "formula": "Hf16Ti24W12H8O84Se24", "method": "A stack is periodic, with one perfect trigonal prismatic sheet of 12 formula units between the two faces of a film of the insulator. The film was melted and quenched alone by the learned potential PET-MAD, with every mass set to 25 u, and four hydrogens on each face, which extra anions balance (two H₂O in an oxide). Restraints kept it within 21 Å, the anions apart, and each hydrogen on an anion near its face. That potential, with D3's dispersion, laid the sheet on the film and set the stack's height. Then r²SCAN+rVV10 relaxed its atoms for up to about eight steps at Γ, and r²SCAN at one other k-point lined up the sheet and the film's middle by the potentials at their atoms. The insulator's edges are medians over 6 cells of the glass alone, which PET-MAD quenched and r²SCAN relaxed. They are from PBE0 with 1/ε∞ of exact exchange, in one snapshot of PET-MAD's zero-point and 300 K vibrations. The sheet is cut from the 2H crystal, as r²SCAN+rVV10 relaxes that. Its edges are the free sheet's in HSE06, each moved as spin–orbit coupling moves r²SCAN's. The code is our DFT code, but for the crystal, the spin–orbit shifts and the glass's ε∞, which are VASP's.", "check_against_measurements": {"summary": "This method failed its check, against 20 barriers for holes by photoemission on MoS₂ and WS₂ of one or more layers. A change of insulator was 1.31 eV off (root mean square), where 0.5 was allowed and predicting no change gives 1.28. The values were 1.0 eV off, and the worst, one each of TiO₂ and ZnO, 2.5 eV. Three changes of channel on silica were 0.95 eV off, against 0.57. Six conduction edges by internal photoemission were from 0.4 eV too low to 1.4 eV too high. These figures are from before hydrogen was tethered to the anions in the melt. The channel's gap, which the barrier for electrons subtracts, is unchecked, as are the density, the permittivity and the bonds.", "properties": {}}, "caveats": ["The barriers rest on the dipoles of the film's faces, which the potential and the assumed amount of hydrogen set, and the standard errors leave that out. The potential feels no long-range field, and nothing keeps a film unpolarised. So a stack's barriers are for the film's middle, between faces whose own can differ by 2 eV. An insulator that is grown on a sheet may meet it quite differently, and its screening of the sheet's gap isn't included.", "A stack has a gap if r²SCAN gives it over 0.3 eV at its one k-point. The others are averaged in, and the mean is unsound if they are the majority.", "By our own rule, a cell is partly crystallised if its cations' strongest Bragg peak is over half a perfect crystal's. Glassy ones have 0.15 to 0.4 of it, and some lie between.", "The hybrid's gaps of these glasses can miss those of real films by about 2 eV either way. Silica's is 9.9 eV against a measured 8.9 (Afanas'ev and Stesmans, 2000).", "The quick quench leaves defects in some films, such as molecules of water, or silicon with under four anions."], "this_stack": {"electron_barrier_ev": -0.007, "hole_barrier_ev": 3.158, "r2scan_gap_at_one_k_point_ev": 1.299}, "mean_of_all_stacks": {"electron_barrier_ev": -0.011, "hole_barrier_ev": 3.162, "percent_with_a_gap": 100.0}, "partly_crystallised": false, "strongest_bragg_peak_of_the_cations": 0.323, "closest_pair_across_without_hydrogen": {"atoms": "Se–O", "angstrom": 2.81}, "hydrogens_on_no_anion": 0, "oxygens_with_two_or_more_hydrogens": 0, "quench_ps": 14.4, "structure_from_learned_potential": {"lattice_angstrom": [[11.424, 0.0, 0.0], [-5.712, 9.894, 0.0], [0.0, 0.0, 24.654]], "sites_fractional": [["W", 0.1744, 0.6632, 0.0589], ["Se", 0.8414, 0.3301, 0.9912], ["Se", 0.8415, 0.3275, 0.1254], ["W", 0.3408, 0.9966, 0.0587], ["Se", 0.0077, 0.6629, 0.9916], ["Se", 0.0083, 0.664, 0.1268], ["W", 0.1745, 0.1633, 0.0585], ["Se", 0.8415, 0.8298, 0.9908], ["Se", 0.8406, 0.8303, 0.1262], ["W", 0.3405, 0.4968, 0.0586], ["Se", 0.0084, 0.1632, 0.9909], ["Se", 0.0077, 0.1632, 0.1259], ["W", 0.5076, 0.8306, 0.0587], ["Se", 0.1747, 0.4973, 0.9908], ["Se", 0.1743, 0.4964, 0.1262], ["W", 0.5065, 0.3285, 0.0587], ["Se", 0.174, 0.9962, 0.9911], ["Se", 0.1744, 0.997, 0.1262], ["W", 0.6747, 0.6652, 0.0584], ["Se", 0.3416, 0.3304, 0.9911], ["Se", 0.3409, 0.3303, 0.1261], ["W", 0.8411, 0.9965, 0.0582], ["Se", 0.5073, 0.6642, 0.9914], ["Se", 0.5076, 0.6637, 0.126], ["W", 0.6739, 0.162, 0.0583], ["Se", 0.3407, 0.8298, 0.9911], ["Se", 0.3411, 0.8303, 0.1263], ["W", 0.8431, 0.4966, 0.0594], ["Se", 0.5074, 0.163, 0.991], ["Se", 0.508, 0.1634, 0.1261], ["W", 0.0076, 0.83, 0.0589], ["Se", 0.6768, 0.496, 0.9932], ["Se", 0.6728, 0.4976, 0.1249], ["W", 0.0088, 0.3301, 0.0582], ["Se", 0.6743, 0.9961, 0.9907], ["Se", 0.6746, 0.9966, 0.126], ["O", 0.7353, 0.0521, 0.4374], ["O", 0.1235, 0.175, 0.7041], ["O", 0.6331, 0.2267, 0.7125], ["O", 0.3053, 0.8267, 0.3189], ["O", 0.7847, 0.8587, 0.4295], ["O", 0.2942, 0.8847, 0.5773], ["O", 0.4249, 0.9262, 0.6949], ["Hf", 0.9401, 0.563, 0.4545], ["Hf", 0.7352, 0.293, 0.6351], ["O", 0.3813, 0.5924, 0.849], ["O", 0.5375, 0.6531, 0.633], ["O", 0.767, 0.7468, 0.3242], ["O", 0.2438, 0.0534, 0.6589], ["O", 0.2269, 0.1231, 0.5581], ["Ti", 0.1141, 0.7208, 0.3399], ["O", 0.4407, 0.6808, 0.4289], ["Hf", 0.4805, 0.5312, 0.7074], ["Hf", 0.4277, 0.1139, 0.7036], ["O", 0.0454, 0.8552, 0.8059], ["O", 0.702, 0.1558, 0.5714], ["O", 0.0514, 0.4567, 0.4707], ["Ti", 0.4609, 0.8057, 0.6679], ["O", 0.5158, 0.5079, 0.3775], ["O", 0.5112, 0.1491, 0.6245], ["Ti", 0.1677, 0.0328, 0.4966], ["O", 0.6849, 0.4288, 0.3411], ["O", 0.9753, 0.2353, 0.411], ["O", 0.5601, 0.5215, 0.2567], ["O", 0.5133, 0.372, 0.4605], ["Hf", 0.7913, 0.0467, 0.5879], ["Ti", 0.1876, 0.704, 0.5767], ["Ti", 0.9732, 0.5566, 0.6988], ["O", 0.7804, 0.5572, 0.5017], ["Ti", 0.8006, 0.74, 0.491], ["Hf", 0.1582, 0.2143, 0.3791], ["Hf", 0.4387, 0.5115, 0.4567], ["O", 0.4142, 0.2899, 0.7226], ["O", 0.9945, 0.0254, 0.3783], ["O", 0.0984, 0.6938, 0.4117], ["Ti", 0.6316, 0.3342, 0.5035], ["O", 0.8162, 0.3154, 0.8118], ["Ti", 0.8608, 0.5709, 0.5767], ["Hf", 0.7843, 0.2283, 0.4007], ["O", 0.9455, 0.2067, 0.7551], ["O", 0.0548, 0.682, 0.6279], ["O", 0.4409, 0.6853, 0.7284], ["Ti", 0.1174, 0.8692, 0.6566], ["Ti", 0.503, 0.0266, 0.5743], ["O", 0.3954, 0.4938, 0.535], ["O", 0.3152, 0.6817, 0.6284], ["O", 0.1535, 0.3488, 0.5888], ["O", 0.1649, 0.2204, 0.8201], ["O", 0.0056, 0.5911, 0.2932], ["O", 0.3261, 0.2225, 0.3551], ["O", 0.9873, 0.0945, 0.6206], ["O", 0.7688, 0.2292, 0.3222], ["Ti", 0.4518, 0.0209, 0.4507], ["Ti", 0.5915, 0.6196, 0.3179], ["O", 0.9514, 0.8328, 0.6765], ["O", 0.7745, 0.35, 0.4631], ["O", 0.6187, 0.6748, 0.4875], ["O", 0.8065, 0.1428, 0.6664], ["O", 0.5611, 0.1751, 0.405], ["O", 0.0265, 0.6509, 0.528], ["O", 0.5915, 0.8279, 0.8545], ["Ti", 0.3915, 0.7382, 0.3635], ["O", 0.1567, 0.8151, 0.7161], ["Hf", 0.8286, 0.4194, 0.3024], ["O", 0.815, 0.7111, 0.5769], ["Ti", 0.326, 0.5215, 0.5935], ["O", 0.4971, 0.7111, 0.3169], ["Hf", 0.1943, 0.2061, 0.6239], ["O", 0.7658, 0.9053, 0.6501], ["Hf", 0.9171, 0.0567, 0.4614], ["O", 0.8821, 0.3728, 0.6989], ["O", 0.1112, 0.4382, 0.8296], ["O", 0.7555, 0.7678, 0.8183], ["O", 0.4958, 0.9244, 0.5041], ["Hf", 0.2509, 0.5889, 0.7816], ["O", 0.2903, 0.4322, 0.7491], ["O", 0.9227, 0.4044, 0.5819], ["Ti", 0.9045, 0.8348, 0.372], ["O", 0.9817, 0.9188, 0.4983], ["O", 0.33, 0.0471, 0.7755], ["O", 0.8783, 0.7046, 0.4265], ["Ti", 0.5719, 0.6375, 0.8391], ["O", 0.7541, 0.419, 0.2296], ["Ti", 0.2055, 0.8718, 0.7871], ["O", 0.586, 0.5416, 0.8949], ["Ti", 0.1014, 0.436, 0.4012], ["O", 0.9322, 0.4348, 0.3819], ["O", 0.9378, 0.187, 0.5262], ["O", 0.4806, 0.9056, 0.4017], ["O", 0.2624, 0.7585, 0.8114], ["Hf", 0.8808, 0.7675, 0.7583], ["Hf", 0.5149, 0.3209, 0.381], ["Hf", 0.6037, 0.8552, 0.4619], ["O", 0.5668, 0.9217, 0.6081], ["O", 0.6973, 0.6531, 0.7056], ["O", 0.6797, 0.0426, 0.7731], ["Ti", 0.7755, 0.2182, 0.7488], ["O", 0.1295, 0.5672, 0.7217], ["O", 0.8748, 0.9529, 0.7489], ["O", 0.6798, 0.3864, 0.5724], ["O", 0.2469, 0.4022, 0.4233], ["Ti", 0.7284, 0.7366, 0.6398], ["O", 0.0462, 0.8346, 0.3373], ["O", 0.8941, 0.1106, 0.8613], ["O", 0.5403, 0.5275, 0.7859], ["O", 0.3493, 0.4047, 0.6443], ["Ti", 0.0265, 0.2573, 0.823], ["Ti", 0.2567, 0.2621, 0.7556], ["Hf", 0.7682, 0.9622, 0.8144], ["O", 0.282, 0.9905, 0.4557], ["O", 0.7551, 0.9234, 0.5235], ["O", 0.1412, 0.1547, 0.4594], ["O", 0.1189, 0.3346, 0.3281], ["Ti", 0.9234, 0.0825, 0.6943], ["O", 0.9032, 0.6034, 0.7538], ["O", 0.5121, 0.1508, 0.5117], ["O", 0.8125, 0.5101, 0.6466], ["Ti", 0.0364, 0.3766, 0.5422], ["O", 0.2203, 0.5914, 0.3597], ["O", 0.2053, 0.5625, 0.5479], ["H", 0.1888, 0.4048, 0.3064], ["H", 0.8108, 0.4801, 0.2018], ["H", 0.3511, 0.9238, 0.3185], ["H", 0.6157, 0.4832, 0.2455], ["H", 0.3249, 0.5068, 0.8666], ["H", 0.8619, 0.4128, 0.8083], ["H", 0.5094, 0.8323, 0.8552], ["H", 0.5939, 0.465, 0.884]]}, "structure_after_r2scan": {"lattice_angstrom": [[11.424, 0.0, 0.0], [-5.712, 9.894, 0.0], [0.0, 0.0, 24.654]], "sites_fractional": [["W", 0.2139, 0.6838, 0.0515], ["Se", 0.8808, 0.3503, 0.9838], ["Se", 0.8809, 0.3489, 0.1195], ["W", 0.3803, 0.0168, 0.0513], ["Se", 0.0471, 0.683, 0.9837], ["Se", 0.0481, 0.6846, 0.1196], ["W", 0.2134, 0.1834, 0.0516], ["Se", 0.8804, 0.8508, 0.9829], ["Se", 0.8803, 0.8508, 0.1189], ["W", 0.3806, 0.5169, 0.0515], ["Se", 0.0478, 0.184, 0.9836], ["Se", 0.0467, 0.183, 0.1193], ["W", 0.5467, 0.8506, 0.0516], ["Se", 0.2137, 0.5167, 0.9837], ["Se", 0.2139, 0.517, 0.1192], ["W", 0.5465, 0.3498, 0.0515], ["Se", 0.2133, 0.0168, 0.9836], ["Se", 0.2132, 0.0162, 0.119], ["W", 0.7141, 0.6852, 0.051], ["Se", 0.3795, 0.3494, 0.984], ["Se", 0.3802, 0.3501, 0.1194], ["W", 0.8805, 0.0172, 0.0511], ["Se", 0.5467, 0.6848, 0.9841], ["Se", 0.5472, 0.684, 0.1193], ["W", 0.7136, 0.1837, 0.0515], ["Se", 0.3802, 0.8502, 0.9835], ["Se", 0.3802, 0.8505, 0.1193], ["W", 0.8824, 0.5169, 0.0522], ["Se", 0.547, 0.1837, 0.9836], ["Se", 0.5465, 0.1832, 0.1193], ["W", 0.0464, 0.8498, 0.0512], ["Se", 0.7171, 0.517, 0.9851], ["Se", 0.7132, 0.519, 0.1182], ["W", 0.0472, 0.3499, 0.0515], ["Se", 0.7132, 0.0171, 0.9836], ["Se", 0.7139, 0.0171, 0.1191], ["O", 0.7218, 0.0444, 0.4398], ["O", 0.1126, 0.1695, 0.7055], ["O", 0.6249, 0.2252, 0.7166], ["O", 0.2925, 0.8224, 0.3222], ["O", 0.7701, 0.8517, 0.4324], ["O", 0.2775, 0.8814, 0.5847], ["O", 0.4228, 0.928, 0.6958], ["Hf", 0.9282, 0.5562, 0.4558], ["Hf", 0.7251, 0.2884, 0.6375], ["O", 0.3738, 0.5839, 0.8486], ["O", 0.5233, 0.645, 0.6325], ["O", 0.7504, 0.7406, 0.3261], ["O", 0.2411, 0.0573, 0.6618], ["O", 0.2102, 0.1119, 0.5609], ["Ti", 0.1006, 0.7199, 0.3413], ["O", 0.429, 0.6749, 0.4315], ["Hf", 0.4707, 0.5274, 0.7083], ["Hf", 0.4192, 0.1152, 0.7078], ["O", 0.0406, 0.8564, 0.8047], ["O", 0.6902, 0.1514, 0.5734], ["O", 0.0403, 0.4514, 0.4725], ["Ti", 0.4522, 0.8035, 0.6699], ["O", 0.5051, 0.5024, 0.3792], ["O", 0.5048, 0.1495, 0.628], ["Ti", 0.1531, 0.0263, 0.4985], ["O", 0.6767, 0.4206, 0.3443], ["O", 0.9625, 0.2286, 0.4138], ["O", 0.5441, 0.5106, 0.26], ["O", 0.5028, 0.3668, 0.4623], ["Hf", 0.7808, 0.0428, 0.5896], ["Ti", 0.1768, 0.6983, 0.579], ["Ti", 0.9645, 0.5503, 0.6997], ["O", 0.7696, 0.5507, 0.5033], ["Ti", 0.7877, 0.7341, 0.4927], ["Hf", 0.1459, 0.2068, 0.3815], ["Hf", 0.4269, 0.505, 0.458], ["O", 0.4028, 0.2868, 0.7269], ["O", 0.9802, 0.0187, 0.382], ["O", 0.0838, 0.6902, 0.4129], ["Ti", 0.6192, 0.3269, 0.5056], ["O", 0.8241, 0.3015, 0.8164], ["Ti", 0.8503, 0.5652, 0.5777], ["Hf", 0.7718, 0.2211, 0.4033], ["O", 0.9398, 0.205, 0.7544], ["O", 0.0464, 0.6767, 0.6302], ["O", 0.4334, 0.6828, 0.729], ["Ti", 0.1217, 0.8708, 0.6572], ["Ti", 0.4932, 0.0248, 0.5782], ["O", 0.3817, 0.4876, 0.5362], ["O", 0.3062, 0.6787, 0.6292], ["O", 0.1428, 0.3446, 0.5908], ["O", 0.1498, 0.222, 0.8211], ["O", 0.9936, 0.5845, 0.2971], ["O", 0.3145, 0.2165, 0.3588], ["O", 0.9756, 0.0938, 0.6223], ["O", 0.7577, 0.2208, 0.3253], ["Ti", 0.438, 0.0148, 0.454], ["Ti", 0.5756, 0.6145, 0.3192], ["O", 0.959, 0.8383, 0.6794], ["O", 0.7621, 0.3425, 0.4658], ["O", 0.6059, 0.6671, 0.49], ["O", 0.7916, 0.1358, 0.6688], ["O", 0.5473, 0.169, 0.4088], ["O", 0.0148, 0.6443, 0.5297], ["O", 0.5819, 0.8174, 0.8562], ["Ti", 0.3774, 0.7321, 0.3666], ["O", 0.1664, 0.8204, 0.7164], ["Hf", 0.8174, 0.4105, 0.3037], ["O", 0.8051, 0.7052, 0.5782], ["Ti", 0.315, 0.517, 0.5951], ["O", 0.4812, 0.7057, 0.3192], ["Hf", 0.1823, 0.2016, 0.6259], ["O", 0.7582, 0.9001, 0.6508], ["Hf", 0.9036, 0.0505, 0.4634], ["O", 0.8724, 0.3664, 0.701], ["O", 0.0997, 0.4389, 0.8308], ["O", 0.749, 0.7606, 0.8192], ["O", 0.4829, 0.9198, 0.5079], ["Hf", 0.2406, 0.5844, 0.7838], ["O", 0.2798, 0.4317, 0.7485], ["O", 0.9121, 0.3982, 0.5836], ["Ti", 0.8878, 0.8279, 0.3742], ["O", 0.9679, 0.913, 0.5005], ["O", 0.3329, 0.044, 0.7801], ["O", 0.8644, 0.6986, 0.4282], ["Ti", 0.5647, 0.6285, 0.8408], ["O", 0.7409, 0.4023, 0.2318], ["Ti", 0.2013, 0.8703, 0.7887], ["O", 0.5751, 0.5229, 0.893], ["Ti", 0.0888, 0.4279, 0.4028], ["O", 0.92, 0.4276, 0.3848], ["O", 0.9253, 0.1815, 0.5277], ["O", 0.4661, 0.8988, 0.4057], ["O", 0.2515, 0.7529, 0.8135], ["Hf", 0.8753, 0.7663, 0.7584], ["Hf", 0.5048, 0.3165, 0.3828], ["Hf", 0.5899, 0.8493, 0.4653], ["O", 0.5574, 0.9171, 0.6096], ["O", 0.6907, 0.6526, 0.7043], ["O", 0.6734, 0.0357, 0.7746], ["Ti", 0.765, 0.2094, 0.7504], ["O", 0.1225, 0.5652, 0.7224], ["O", 0.8626, 0.9475, 0.7505], ["O", 0.6704, 0.3826, 0.5741], ["O", 0.2352, 0.3946, 0.4254], ["Ti", 0.7113, 0.7294, 0.6383], ["O", 0.0295, 0.8301, 0.3388], ["O", 0.8829, 0.1038, 0.8624], ["O", 0.534, 0.5258, 0.7849], ["O", 0.3387, 0.398, 0.6455], ["Ti", 0.0076, 0.2564, 0.8245], ["Ti", 0.2427, 0.2616, 0.7577], ["Hf", 0.758, 0.9529, 0.8176], ["O", 0.2675, 0.9822, 0.4588], ["O", 0.7415, 0.9162, 0.5264], ["O", 0.1294, 0.15, 0.4619], ["O", 0.1048, 0.3268, 0.3309], ["Ti", 0.9127, 0.0773, 0.6963], ["O", 0.8976, 0.6029, 0.7536], ["O", 0.497, 0.1441, 0.5156], ["O", 0.8034, 0.5041, 0.6481], ["Ti", 0.0258, 0.3713, 0.5437], ["O", 0.2073, 0.5851, 0.3636], ["O", 0.1936, 0.5569, 0.5497], ["H", 0.1702, 0.3936, 0.3065], ["H", 0.7811, 0.4553, 0.1996], ["H", 0.3421, 0.9194, 0.3191], ["H", 0.6003, 0.4756, 0.2459], ["H", 0.3193, 0.5067, 0.8714], ["H", 0.8682, 0.3992, 0.8168], ["H", 0.5, 0.8213, 0.8606], ["H", 0.5766, 0.4433, 0.8808]]}, "definitions": "The barrier for holes is the channel's valence edge less the insulator's, and that for electrons is the insulator's conduction edge less the channel's. By our own rule, the glass's valence edge passes over one filled level for every 20 anions, which in oxides usually puts it 0.2 to 0.7 eV under the highest, and with nitrogen can put it further. Its conduction edge passes over up to as many empty levels that are spread over fewer than ten atoms.", "run_times": ["r²SCAN and HSE06 on the channel in our DFT code, 2 runs (3 to 12 atoms): 24 to 45 s each on 16 vCPUs (AMD EPYC, Intel Xeon).", "melt, quench and vibrations of the glass with PET-MAD, 6 runs (105 atoms): 894 to 1,101 s each on 4 vCPUs (Intel Xeon).", "r²SCAN relaxation of the glass in our DFT code, 6 runs (105 atoms): 194 to 494 s each on 16 vCPUs (AMD EPYC).", "levels of the glass in our DFT code, once with HSE06 and twice with dielectric-dependent PBE0, 6 runs (105 atoms): 345 to 821 s each on 16 vCPUs (AMD EPYC, Intel Xeon).", "melt and quench of the film with PET-MAD, 16 runs (132 atoms): 2,167 to 2,782 s each on 4 vCPUs (AMD EPYC).", "relaxation of the sheet on the film with PET-MAD and D3, 16 runs (168 atoms): 325 to 737 s each on 4 vCPUs (AMD EPYC, Intel Xeon).", "r²SCAN+rVV10 relaxation of the stack in our DFT code, 16 runs (168 atoms): 107 to 567 s each on 16 vCPUs (AMD EPYC, Intel Xeon)."]}